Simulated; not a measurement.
{"formula": "SrN2", "space_group": "C2/c", "property": "Bader charges", "method": {"name": "r²SCAN, with Bader's analysis of the density", "program": "our DFT code", "known_error": "In our tests on over 100 crystals, our DFT code's and VASP's mean charges of an element differed by 0.01 e in the median, and by about 0.3 e at most, in perchlorates, where our DFT code's match a calculation with all the electrons."}, "notes": ["A Bader charge is not an oxidation state: in a salt it's usually smaller, and in an alloy it also counts how the atoms share the space.", "Our own script averages the atoms' charges, and gives any maximum of the density on a bond between two like atoms of a non-metal or metalloid to those atoms.", "Electrons between the atoms, as in an electride, count as an atom's unless the density has a maximum there.", "The remaining notes are on the crystal's structure and ground state.", "r²SCAN makes azides too stable beside N₂. So an azide can seem stable though the real one would release energy by giving off N₂."], "caution": "The crystal's structure or ground state is in some doubt; see the notes after the results.", "structure": {"cell": {"a": 6.672, "b": 4.159, "c": 6.892, "beta": 104.96}, "sites": [["Sr", "4e", 0, 0.1937, 0.25], ["N", "8f", 0.202, 0.3634, 0.9497]], "relaxed_in": "r²SCAN", "starting_structure": "a calculated one from the Open Quantum Materials Database"}, "values": {"mean_charges_e": {"Sr": 1.51, "N": -0.75}, "mean_basin_volumes_Å3": {"Sr": 17.1, "N": 14.6}}, "ground_state": {"method": "r²SCAN", "program": "our DFT code", "energy_above_hull_meV_per_atom": 10, "magnetic_order": "antiferromagnetic"}, "notes_on_the_results": {"notes": ["The remaining notes are on the crystal's structure and ground state.", "The crystal lies 10 meV per atom above another structure of this formula, a measured one (COD 1534678) in space group I4/mmm.", "Only some starts reach its moments, and DFT often gives such a metal moments that the real one lacks, so this one's may not be real."]}, "run_times": {"this_property": ["Our DFT code, r²SCAN single point with Bader charges (12 atoms, 504 k-points, spin-polarised): 24 s on 16 vCPUs (AMD EPYC)."]}}